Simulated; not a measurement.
{"formula": "SrF2", "space_group": "Fm-3m", "property": "a structure, formation energy and energy above competing phases from up to four learned potentials", "method": {"name": "a look by learned potentials, starting from the crystal as relaxed in r²SCAN", "program": "UPET 0.3.1; MACE 0.3.16; ASE 3.30", "run_in": "the learned potential PET-MAD", "as_run": ["Learned potentials relaxed the crystal again, with its symmetry kept, so the structure and all values here come from their relaxations and not from DFT's. They give no moments and no gap. This is PET-MAD's structure."], "in_general": "Up to four learned potentials, and not DFT, relax the crystal, its elements and its likeliest competing phases: PET-MAD 1.6 and PET-OMATPES, which learned r²SCAN, and PET-OMat and MACE-MPA-0, which learned PBE. The first that suits it gives the values. None has dispersion or tells magnetic orders apart. For nine in ten dense, nonmagnetic crystals, volume was within 1% of r²SCAN's, and energy above competing phases within 25 meV per atom. ASE relaxes each structure, and our own scripts compare their energies. A gas is taken as a solid, with a fixed correction to r²SCAN's gas in the potentials that learned that functional."}, "notes": ["potential | learned from | space group | volume (Å³ per atom) | formation energy (eV per atom) | height above the lowest mixture (meV per atom) | height above the formula's lowest other listed structure (meV per atom)", "Fixed settings of the potentials' relaxations of a crystal and its competing phases, unless a run says otherwise: BFGS moves the atoms and the cell together, in steps of up to 0.15 Å, until the forces are under 0.003 eV/Å or ten energies in a row lie within 0.04 meV per atom. It stops after 300 steps, or fewer in a cell of over 20 atoms, and has then settled only if its energy moved by under 2 meV per atom in the last fifth of those steps."], "structure": {"cell": {"a": 5.791}, "sites": [["Sr", "4a", 0, 0, 0], ["F", "8c", 0.25, 0.25, 0.25]], "relaxed_in": "r²SCAN", "starting_structure": "a measured one from the Crystallography Open Database"}, "values": {"volume_in_a_learned_potential_at_its_own_relaxed_structure_in_Å³_per_atom": 16.22, "formation_energy_in_a_learned_potential_at_its_own_relaxed_structures_in_eV_per_atom": -4.268, "energy_above_competing_phases_in_a_learned_potential_at_its_own_relaxed_structures_in_meV_per_atom": -903}, "notes_on_the_results": {"notes": ["Learned potentials relaxed the crystal again, with its symmetry kept, so the structure and all values here come from their relaxations and not from DFT's. They give no moments and no gap. This is PET-MAD's structure.", "Relaxed SrF₂: space group Fm-3m, 3 atoms in the primitive cell, 16.22 Å³ per atom, 4.29 g/cm³", "{\"group\": \"Fm-3m\", \"cell\": {\"a\": 5.795}, \"sites\": [[\"Sr\", \"4a\", 0, 0, 0], [\"F\", \"8c\", 0.25, 0.25, 0.25]]}", "Neighbours: Sr has 8 F at 2.51 Å [SrF₈ cube]. F has 4 Sr at 2.51 Å.", "PET-MAD | r²SCAN | Fm-3m | 16.22 | −4.268 | −903 | −33", "PET-OMATPES | r²SCAN | Fm-3m | 16.19 | −4.245 | −855 | −26", "PET-OMat | PBE | Fm-3m | 16.82 | −3.928 | −823 | −47", "MACE-MPA-0 | PBE | Fm-3m | 16.96 | −3.925 | −822 | −44", "Each potential's energies are on its own scale. It relaxed the elements too, and the listed phases that were likeliest to compete: one compound of another formula and one other structure of this formula. In PET-MAD the energy above these competing phases is −903 meV per atom, which is the height above the mixture.", "In each potential, the lowest mixture is 93% Sr₂F₅ (from Alexandria, space group Ibam) and 7% elemental Sr (space group Fm-3m), by atoms. In each potential, the formula's lowest other listed structure is SrF₂ (from the Materials Project, space group Pnma).", "The two that learned r²SCAN differ by over 40 meV per atom in a height, although their atoms are arranged alike, so at least one of them is far off here.", "Relaxing the crystal took 2 steps in PET-MAD, 2 steps in PET-OMATPES (from PET-MAD's result), 3 steps in PET-OMat and 3 steps in MACE-MPA-0."]}, "run_times": {"this_calculation": ["The learned potentials MACE-MPA-0, PET-MAD, PET-OMat and PET-OMATPES, relaxation in each, 8 runs: from 15 s (3 atoms) to 28 s (12 atoms) on 4 vCPUs (AMD EPYC), summing to 3.0 min."]}}